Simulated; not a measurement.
{"formula": "Sr2SnVO6", "space_group": "P2_1/c", "property": "band gap and magnetic moments under pressure", "method": {"name": "r²SCAN+U (U = 1 eV on V), from cells of slightly less and more volume with the shape and atoms relaxed, at 0 K", "program": "dft", "known_error": "In our tests of r²SCAN on nine mostly stiff crystals without moments, the gap's dE/d ln V was on average 1.0 eV from the measured one and its dE/dP 7 meV per GPa, though a soft crystal's error per GPa can be many times that, and those tests say nothing of a magnet's slopes."}, "notes": ["The slopes leave out spin–orbit coupling, which can change them.", "The remaining notes are on the crystal's structure and ground state.", "r²SCAN+U can choose the wrong magnetic order, or give one to a crystal that really has none.", "A U can give moments to a compound with one d electron that really has none, as it does the metal SrVO₃, and VO₂, whose ions really pair."], "caution": "Some of these results are doubtful; see the notes after them.", "values": {"gap_slope_with_pressure_meV_per_GPa": -8.0, "gap_slope_with_log_volume_eV": 1.37, "least_direct_gap_slope_with_log_volume_eV": 1.48, "log_moment_slope_with_log_volume": 0.43, "hydrostatic_bulk_modulus_GPa": 172}, "structure": {"cell": {"a": 5.597, "b": 5.574, "c": 9.701, "beta": 124.97}, "sites": [["Sr", "4e", 0.2533, 0.0103, 0.7509], ["Sn", "2a", 0, 0, 0], ["V", "2d", 0.5, 0, 0.5], ["O", "4e", 0.2036, 0.0047, 0.2539], ["O", "4e", 0.2735, 0.723, 0.0237], ["O", "4e", 0.2977, 0.2382, 0.0285]], "relaxed_in": "r²SCAN+U (U = 1 eV on V)", "starting_structure": "a calculated one from the Alexandria database"}, "ground_state": {"method": "r²SCAN+U", "program": "dft", "energy_above_hull_meV_per_atom": 49, "band_gap_eV": 1.11, "band_gap_with_spin_orbit_eV": 1.11, "magnetic_order": "ferromagnetic"}, "notes_on_the_results": {"notes": ["With 2% less and more volume (steps of 0.02 in ln V), and the shape and atoms relaxed, in the same magnetic order, the pressure changes by +3.60 and −3.27 GPa, which is a bulk modulus of 172 GPa. Each 1% of volume changes a by 0.29%, b by 0.35% and c by 0.34%, and the angles too.", "The r²SCAN+U gap changes by −26 meV when squeezed and by +28 meV when stretched, so dE/d ln V is 1.37 eV and dE/dP is −8.0 meV per GPa.", "The least direct gap changes by −29 meV when squeezed and by +30 meV when stretched, so its dE/d ln V is 1.48 eV and its dE/dP is −8.6 meV per GPa.", "The integral of the spin density's size, which is 0.12 μB per atom, changes by −0.83% when squeezed and by +0.91% when stretched, so d ln m/d ln V is 0.43. The net moment doesn't change.", "Its elastic constants didn't settle whether the structure is mechanically stable, and these results are for it with its symmetry kept."]}, "run_times": {"this_property": ["r²SCAN+U relaxation in a fixed cell, 9 runs (20 atoms, 150 k-points, spin-polarised): from 33 s (5 steps) to 2.9 min (7 steps) on 16 vCPUs, summing to 14 min.", "r²SCAN+U single point with band energies, 3 runs (20 atoms, 150 k-points, spin-polarised): from 15 s to 63 s (both of those: bands at 50 k-points) on 16 vCPUs, summing to 2.3 min.", "Together these used 4.2 vCPU-hours."]}}